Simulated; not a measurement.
{"formula": "InAl(BO3)2", "space_group": "R-3", "property": "refractive index and optical absorption", "method": {"name": "r²SCAN by independent particles, moved to HSE06's gap, without excitons, local fields, phonons or spin–orbit coupling", "program": "dft", "known_error": "In our tests on 54 crystals with direct gaps over 1.2 eV, it missed the refractive index measured below the gap by 3% on average, while Abbe numbers were about a quarter too high, and absorption near the edge was often only half the measured."}, "notes": ["The remaining notes are on the crystal's structure and ground state.", "The gap in r²SCAN is typically 20 to 30% too narrow, by our tests."], "structure": {"cell": {"a": 4.647, "c": 14.637}, "sites": [["In", "3a", 0, 0, 0], ["Al", "3b", 0, 0, 0.5], ["B", "6c", 0, 0, 0.2421], ["O", "18f", 0.0233, 0.387, 0.9103]], "relaxed_in": "r²SCAN", "starting_structure": "a calculated one, made by putting other elements into a structure from the Materials Project or the Crystallography Open Database and relaxing it with the learned potential PET-OMat"}, "values": {"refractive_index_at_long_wavelengths": 1.76, "electronic_permittivity": 3.1, "refractive_index_at_589_nm": 1.78, "refractive_index_at_589_nm_by_polarisation": {"across c": 1.8, "along c": 1.73}, "birefringence_at_long_wavelengths": 0.07, "birefringence_at_589_nm": 0.073, "abbe_number": 67, "onset_of_direct_absorption_at_1_per_μm_eV": 6.08, "onset_above_band_gap_eV": 0.08, "onset_of_direct_absorption_at_10_per_μm_eV": 7.3, "direct_absorption_at_589_nm_per_μm": 0, "efficiency_of_an_ideal_solar_cell_0.5_μm_thick_by_direct_absorption_percent": 0.0}, "ground_state": {"method": "r²SCAN", "program": "dft", "energy_above_hull_meV_per_atom": 0, "magnetic_order": "none"}, "notes_on_the_results": {"notes": ["Every transition is moved up by 1.16 eV, which makes the least direct gap 6.06 eV, as in HSE06. The band gap in HSE06 is 6.00 eV, and without phonons nothing is absorbed between the two.", "The transition across r²SCAN's least direct gap, at Γ, is allowed: its Kane energy 2|p|²/m is 2.66 eV, as a mean over polarisations (4.0 across c and 0.00 along c). That is summed over the 2 transitions within about 0.03 eV of the lowest.", "Some polarisation reaches 1 per μm at 6.07 eV, and at 6.78 eV all of them do, a spread of 0.71 eV. By axis, it is first reached at 6.07 eV across c and 6.78 eV along c.", "Up to 13 eV, the mean ε₂, smoothed, has peaks of 1.8 at 8.1 eV, 4.2 at 10.1 eV, 3.4 at 11.1 eV and 3.2 at 12.7 eV.", "The onsets share the error of HSE06's gap. In our tests on crystals other than halides to which it gave 4 to 6 eV, HSE06 missed 14 measured band gaps by 0.4 eV on average, nearly always too narrow, and 28 edges of absorption by as much, either way."]}, "run_times": {"this_property": ["HSE06 single point (10 atoms, 4×4×4 k-mesh): 7 s on 16 vCPUs (AMD EPYC).", "r²SCAN single point with independent-particle optics, 2 runs (10 atoms, 196 k-points): 7 s (1 k-point for the optics, 17 empty bands) and 90 s (24 empty bands) on 4 vCPUs (AMD EPYC).", "Together these used 8.3 vCPU-minutes."]}}